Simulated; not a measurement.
{"formula": "MnPdAuAl", "space_group": "F-43m", "property": "relaxed structure and formation energy", "method": {"name": "r²SCAN", "program": "our DFT code", "known_error": "On magnetic metals in our tests, it missed measured formation enthalpies by 0.08 eV per atom and volumes by 2% on average. Its competing phases and elements may have used any of our builds. Put on one zero, their energies agreed within 0.13 meV per atom in nine of ten, but about one magnetic run in fifty ended in another state."}, "notes": ["A learned potential took the relaxation's first steps, and DFT finished it. No distortion of lower symmetry was looked for, except any that an order of spins or orbitals brings, so the crystal may be unstable against one.", "The values with spin–orbit coupling rest on a further run, with no atom moved and the spins started along c. All the others leave it out. In our tests on six compounds, our DFT code and VASP differed by 0.01 eV per atom on average in the coupling's effect on the formation energy.", "The hull is built from a list of measured and predicted phases of these elements, in the same method. Most of those were relaxed by a learned potential and then loosely by DFT, which in a few left the potential's cell as it was.", "In our tests the cohesive energies of 22 transition metals missed by 0.4 eV per atom on average, and a compound carries its elements' errors in proportion.", "The states at the Fermi level are averaged over about 0.1 eV.", "Our list of phases has no other structure of this formula, so none was compared.", "r²SCAN can give a metal moments that are too large, or that the real one lacks, and can choose the wrong order."], "structure": {"cell": {"a": 6.257}, "sites": [["Mn", "4a", 0, 0, 0], ["Pd", "4c", 0.25, 0.25, 0.25], ["Au", "4d", 0.75, 0.75, 0.75], ["Al", "4b", 0.5, 0.5, 0.5]], "relaxed_in": "r²SCAN", "before_relaxation": {"source": "a calculated one from the Alexandria database", "space_group": "F-43m", "cell": {"a": 6.289}, "sites": [["Mn", "4a", 0, 0, 0], ["Pd", "4c", 0.25, 0.25, 0.25], ["Au", "4d", 0.75, 0.75, 0.75], ["Al", "4b", 0.5, 0.5, 0.5]]}}, "values": {"formation_energy_eV_per_atom": -0.548, "energy_above_hull_meV_per_atom": 87, "cohesive_energy_eV_per_atom": 4.13, "band_gap_eV": 0.0, "states_at_fermi_level_per_eV_per_atom": 0.36, "unenhanced_sommerfeld_coefficient_mJ_per_K2_per_mol_of_atoms": 0.85, "density_g_per_cm3": 10.45, "volume_Å3_per_atom": 15.31, "magnetic_order": "ferromagnetic", "kind_of_order_is_decided_in_this_method": true, "net_moment_μB_per_formula_unit": 4.29, "formation_energy_with_spin_orbit_eV_per_atom": -0.561, "band_gap_with_spin_orbit_eV": 0.0, "states_at_fermi_level_with_spin_orbit_per_eV_per_atom": 0.36, "dimensions_of_bonding": 3, "is_polar": false, "nearest_neighbours_Å": {"Mn–Au": 2.71, "Mn–Pd": 2.71, "Pd–Al": 2.71}, "neighbours": {"Mn": "4 Pd at 2.71 Å, 4 Au at 2.71 Å and 6 Al at 3.13 Å", "Pd": "4 Al at 2.71 Å, 4 Mn at 2.71 Å and 6 Au at 3.13 Å", "Au": "4 Mn at 2.71 Å, 4 Al at 2.71 Å and 6 Pd at 3.13 Å", "Al": "4 Pd at 2.71 Å, 4 Au at 2.71 Å and 6 Mn at 3.13 Å"}, "lowest_mixture_of_other_formulas": [{"formula": "PdAl", "space_group": "P2_13", "share_of_atoms": 0.5, "formation_energy_eV_per_atom": -0.926, "structure_is_from": "the Materials Project"}, {"formula": "MnAu", "space_group": "P4/mmm", "share_of_atoms": 0.5, "formation_energy_eV_per_atom": -0.345, "structure_is_from": "the Materials Project"}], "energy_above_that_mixture_meV_per_atom": 87}, "notes_on_the_results": {"notes": ["The formation energy is relative to antiferromagnetic δ-Mn (lower in r²SCAN than its usual form), fcc Pd (ferromagnetic in r²SCAN, unlike the real metal; the moments lower that metal by about 10 meV per Pd atom), fcc Au and fcc Al."]}, "run_times": {"relaxation_and_ground_state": ["The learned potential PET-OMat, first guess at the structure, which DFT may not use (4 atoms): 8 s on 4 vCPUs (AMD EPYC).", "Our DFT code, r²SCAN single point, 7 runs (spin-polarised): from 7 s (4 atoms, 8×8×8 k-mesh, light settings) to 57 s (8 atoms, 720 k-points) on 4 vCPUs, summing to 2.5 min.", "Our DFT code, r²SCAN single point (8 atoms, 864 k-points, spin-polarised): 24 s on 16 vCPUs (Intel Xeon).", "Our DFT code, r²SCAN relaxation (4 atoms, 9×9×9 k-mesh, spin-polarised, 4 steps): 18 s on 4 vCPUs (Intel Xeon).", "Our DFT code, r²SCAN relaxation, 4 runs (spin-polarised): from 8 s (8 atoms, 338 k-points, 5 steps) to 18 s (4 atoms, 15×15×15 k-mesh, 5 steps) on 16 vCPUs, summing to 55 s.", "Our DFT code, r²SCAN single point with band energies (4 atoms, 15×15×15 k-mesh, bands at 132 k-points, spin-polarised): 39 s on 4 vCPUs (Intel Xeon).", "Our DFT code, r²SCAN single point with density of states (4 atoms, 13×13×13 k-mesh, spin-polarised): 26 s on 4 vCPUs (Intel Xeon).", "Our DFT code, r²SCAN+SOC single point with density of states (4 atoms, 13×13×13 k-mesh): 16 s on 16 vCPUs (AMD EPYC).", "Together these used 42 vCPU-minutes."]}}